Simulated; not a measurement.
{"formula": "K3NaBe2H8", "space_group": "P-3m1", "property": "orbital make-up of the electronic states", "method": {"name": "r²SCAN, with Löwdin's projections of the states", "program": "our DFT code", "known_error": "In our tests on 61 crystals, our DFT code and VASP agreed within 0.05 eV on a centre and 1 point on a share nine times in ten, but another choice of orbitals often changes a share by 10 to 60% of itself, and typically moves a centre by 0.1 eV, or by 0.3 for an early metal's d and 0.7 for a metal's p."}, "notes": ["Our DFT code projects the states on free atoms' orbitals, made orthogonal by Löwdin's method, and our own script averages over energy, so counts and shares are approximate.", "A shell's centre is the mean energy of the middle 80% of its filled states, over all its element's atoms, and its marks are the means around their 10% and 90% points. Its count includes its share of the bonds, so a formally empty shell has one too.", "Energies are from the valence-band top, and states are counted down to −12 eV, or −17 for K 3p. A shell may have gaps between its marks, so its centre is a mean and needn't be a level. Weight in a distant band can pull a mark far out, and the centre too.", "The shares of the highest filled and the lowest empty state are means over any states that are degenerate with them. Those within 0.3 eV can differ, since a flatter band nearby can outweigh that state.", "The remaining notes are on the crystal's structure and ground state.", "The gap in r²SCAN is typically 20 to 30% too narrow, by our tests."], "caution": "Some of these results are doubtful; see the notes after them.", "structure": {"cell": {"a": 5.501, "c": 7.273}, "sites": [["K", "1a", 0, 0, 0], ["K", "2d", "1/3", "2/3", 0.3102], ["Na", "1b", 0, 0, 0.5], ["Be", "2d", "1/3", "2/3", 0.7544], ["H", "2d", "1/3", "2/3", 0.9504], ["H", "6i", 0.1902, 0.8098, 0.6822]], "relaxed_in": "r²SCAN", "starting_structure": "a calculated one, made by putting other elements into a structure from the Materials Project or the Crystallography Open Database and relaxing it with the learned potential PET-OMat"}, "values": {"filled_shells": {"K 3p": {"electrons_per_atom": 6.0, "centre_eV": -12.39, "lower_mark_eV": -12.6, "upper_mark_eV": -12.2}, "H 1s": {"electrons_per_atom": 1.2, "centre_eV": -1.43, "lower_mark_eV": -3.7, "upper_mark_eV": -0.4}}, "shares_within_0.3_eV_of_the_valence_band_top_percent": {"H 1s": 65, "the rest": 35}, "shares_within_0.3_eV_of_the_conduction_band_bottom_percent": {"H 1s": 6, "the rest": 94}, "shares_of_the_highest_filled_state_percent": {"H 1s": 67, "the rest": 33}, "shares_of_the_lowest_empty_state_percent": {"H 1s": 5, "the rest": 95}}, "ground_state": {"method": "r²SCAN", "program": "our DFT code", "energy_above_hull_meV_per_atom": 11, "magnetic_order": "none"}, "notes_on_the_results": {"notes": ["The highest energy at which K 3p holds most of the states is −12.19 eV, and the next band begins 7.60 eV above that.", "The rest of the states lies in shells that aren't named, such as most elements' outer s, or in no orbital, as between the atoms. At the conduction-band bottom it is so large that the named shells are a poor description. Most metals' empty p shells aren't projected on, so their neighbours' counts and shares take in part of that weight."]}, "run_times": {"this_property": ["Our DFT code, r²SCAN single point with density of states (14 atoms, 144 k-points, 1,152-point k-mesh for the density of states): 16 s on 16 vCPUs (Intel Xeon)."]}}